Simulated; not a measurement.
{"formula": "W3Te2Se4", "space_group": "P-6m2", "property": "point defect", "of": {"defect": "N on Se's site", "site": ["Se", "2g", 0, 0, 0.4079]}, "method": {"name": "r²SCAN+rVV10 supercell at one k-point, searched from several starting structures in PBEsol, corrected for its size, and set against HSE06's band edges", "program": "VASP 6.6.1, with our DFT code for the band edges and the permittivity, and pydefect 0.10.1 for the correction", "known_error": "Twenty-four acceptors' levels were 0.26 eV from measured ones on average, and mostly too deep; formation energies were 0.5 eV off for Schottky and Frenkel pairs, nearly all in halides, and a like calculation of neutral oxygen vacancies was 0.8 eV off."}, "notes": ["N₂ is taken as no richer than at 1000 K and 1 bar, and all else is at 0 K.", "Only the nearest neighbours are listed, so longer bonds may be left out.", "The remaining notes are on the crystal's structure and ground state.", "Without spin–orbit coupling, a narrow gap in r²SCAN+rVV10 of a compound of Sb, Te, Hg or Tl can be too wide as well as too narrow.", "With spin–orbit coupling a gap in r²SCAN+rVV10 is usually too narrow, so it needn't be nearer the real one than the gap without."], "caution": "Some of these results are doubtful; see the notes after them.", "structure": {"cell": {"a": 3.373, "c": 20.91}, "sites": [["W", "1a", 0, 0, 0], ["W", "2h", "1/3", "2/3", 0.3295], ["Te", "2h", "1/3", "2/3", 0.0893], ["Se", "2g", 0, 0, 0.251], ["Se", "2g", 0, 0, 0.4079]], "relaxed_in": "r²SCAN+rVV10", "starting_structure": "a calculated one from the Alexandria database"}, "values": {"host_band_gap_eV": 1.09, "stable_charges": [0, -1], "transition_levels": [{"charges": "0/-1", "above_valence_band_eV": 0.2, "below_conduction_band_eV": 0.89}], "formation_energy_with_fermi_level_at_valence_band_top_eV": {"0": 1.56, "-1": 1.77}, "formation_energy_with_fermi_level_in_mid_gap_eV": 1.22, "growth_for_these_energies": {"favours_the_defect": "most", "chemical_potentials_from_elements_at_0_K_eV": {"N": -1.03, "Se": -0.9}, "in_equilibrium_with": ["the phases into which the crystal would decompose, in its place", "N₂ gas at 1000 K and 1 bar", "solid WSe₂ from the Materials Project", "solid WN from OQMD"]}, "unpaired_electrons": {"0": 1, "-1": 0}}, "ground_state": {"method": "r²SCAN+rVV10", "program": "our DFT code", "energy_above_hull_meV_per_atom": 50, "magnetic_order": "none"}, "notes_on_the_results": {"notes": ["Charges from +1 to −1 were calculated, in a supercell of 81 atoms whose images lie 10.1 Å apart. There, at one mean-value k-point, away from Γ, VASP relaxed nine defect structures with PBEsol, and then, with r²SCAN+rVV10, the best at each charge that the defect held. A relaxation stops, often at its first step in the second functional, once it is predicted to gain under 4 meV more in the first or 8 meV in the second, and that gain is counted. One that runs out of steps may have up to 50 meV left. The size correction (after Kumagai and Oba) uses a static permittivity of 6.0 to 16.1 by axis. Of two sites it is on the one that is lowest at a charge of −1, by 0.04 eV in PBEsol. Its other charges were started only there, and on another site its levels may differ.", "Aligned by the mean electrostatic potential, HSE06's valence-band top lies 0.15 eV below r²SCAN+rVV10's, and its conduction-band bottom 0.14 eV above r²SCAN+rVV10's, whose gap is 0.80 eV with the supercell's settings. These values leave out spin–orbit coupling, which narrows the ground state's gap by 0.24 eV. Unless it is said below, a deep level stays put while those edges move, so its depth changes by that edge's shift.", "At a charge of 0 the hole has a wide orbital made of the band's own states, so that hole's energy is counted from the valence-band top, and moves with it from r²SCAN to HSE06.", "At a charge of −1, it has 3 W at 2.03 Å, where Se had 3 W at 2.55 Å, and lies 0.7 Å off the site. At a charge of 0, with one unpaired electron and 64% of the atoms' spin on three W and one N, it has 3 W at 2.02 Å, where Se had 3 W at 2.55 Å, and lies 0.7 Å off the site.", "These energies put the crystal 50 meV per atom above its competing phases of other formulas, so it is taken as level with them, which narrows the chemical potentials' range or fixes them.", "The following capture's numbers are only for information, and aren't settled, since a carrier has a wide orbital, which so small a cell confines. At a charge of 0 the defect can capture an electron from the conduction-band bottom, which frees 0.89 eV. The atoms then move, by 0.7 amu^½ Å in mass-weighted distance, and give 0.03 eV to phonons, so the emission peaks at 0.85 eV. They relax too little within the cell for the phonons' energy to be told from noise, but by a classical estimate the band is 0.10 eV wide at half its height at 300 K. As it came, that energy is 46 meV, for a Huang–Rhys factor of 0.8, which is only for information. The two states' parabolas cross 5.3 eV up, which is the classical barrier to capture without light. Any error in HSE06's gap passes into these energies.", "These further numbers aren't settled. At a charge of 0 the search for a trapped hole found one that is bound by 0.38 eV, but only 16% of it lies on its leading atom. The distortion that traps the hole costs 0.05 eV, so that its light would peak at 0.66 eV.", "With the Fermi level at the valence-band top, the formation energy is 1.66 eV at a charge of +1. By these runs that charge is never stable, and in a larger cell the defect may not keep it."]}, "run_times": {"this_property": ["Our DFT code, r²SCAN single point, 2 runs (9 atoms): 12 s (98 k-points) and 16 s (242 k-points) on 4 vCPUs (AMD EPYC).", "Our DFT code, r²SCAN single point with band energies, 2 runs (9 atoms, 98 k-points): 12 s (bands at 6 k-points) and 16 s (bands at 39 k-points) on 4 vCPUs (AMD EPYC).", "Our DFT code, HSE06 single point with band energies (9 atoms, 128 k-points, bands at 3 k-points): 1.8 min on 16 vCPUs (AMD EPYC).", "Our DFT code, r²SCAN single point with band energies (9 atoms, 162 k-points, bands at 4 k-points): 12 s on 4 vCPUs (AMD EPYC).", "Our DFT code, r²SCAN DFPT Γ-point phonons, permittivity and Born charges with their ground state (9 atoms, 242 k-points, further k-points of its own for the field's response): 75 s on 16 vCPUs (AMD EPYC).", "pydefect, finite-size charge corrections, 16 runs: 2 to 4 s each on 4 vCPUs (AMD EPYC), summing to 48 s.", "Its runs, timed or not, include those on the perfect crystal, and any on an element, but not those behind its hull of competing phases."]}}